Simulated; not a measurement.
{"series": "recombinative desorption, as the site's atoms change (reaction: H* + H* → H₂(g); crystal: Ge; face: (001)-2×1; cover of the other sites: none; site: the two atoms of one dimer)", "what_changes": "the site's atoms", "about": "These values are gathered from the members' own records, and the series may have further members that aren't given here. A pair of members is compared in the methods that have both. The methods disagree on it if two put it in opposite orders, each by more than any stated margin, and it's otherwise too close to tell if one is within that margin. Signs are counted likewise. A percentage is null where the mean size is within the margin. Agreement between methods doesn't show that they're right.", "quantities": [{"quantity": "the barrier from the lowest earlier minimum on the surface to the saddle, in eV", "methods_and_checks": ["Plane-wave PAW DFT on slabs in the DFT code, with no zero-point terms. A learned potential proposed the structures, r²SCAN+rVV10 converged them, and any other method is a single point on those. This sort of step missed our check against measurements. Against 6 measured barriers to the desorption of H₂ from Si, Ge and diamond, and of HCl and HBr from Ge, with zero-point terms added and the lowest of our mechanisms for each, r²SCAN+rVV10 was off by 0.33 eV on average (15% of their mean size), and too high in 4. On the same structures the error was 0.34 eV (15%) in HSE06-D3(BJ), 0.43 eV (19%) in rev-vdW-DF2, 0.49 eV (21%) in RPBE. Of 8 differences over 0.3 eV between those cases, r²SCAN+rVV10 had the right sign in 8, and was off by 0.63 eV (39%) on average. Most of the references rest on desorption peaks with an assumed prefactor, and are uncertain by about 15%. The largest misses, on diamond, are each for one mechanism. RPBE has no dispersion term, so can put a state that dispersion binds, as it does a large adsorbed molecule, far too high. The methods' agreement is therefore also counted without it."], "members": [{"member": "at the two atoms of one dimer (Ge–H and Ge–H)", "note": "Its own record lists a doubt.", "r²SCAN+rVV10": 1.97, "HSE06-D3(BJ)": 1.98, "rev-vdW-DF2": 1.7, "RPBE": 1.74}, {"member": "at the two atoms of one dimer (Ge–H and Si–H)", "note": "Its own record lists a doubt.", "r²SCAN+rVV10": 2.01, "HSE06-D3(BJ)": 2.0, "rev-vdW-DF2": 1.76, "RPBE": 1.78}, {"member": "at the two atoms of one dimer (Ge–H and Sn–H)", "note": "Its own record lists a doubt.", "r²SCAN+rVV10": 1.55, "HSE06-D3(BJ)": 1.57, "rev-vdW-DF2": 1.29, "RPBE": 1.32}], "agreement": {"margin": 0.03, "all methods but RPBE": {"on_each_member's_sign": {"agree": 3, "disagree": 0}, "on_each_pair's_order": {"agree": 2, "disagree": 0, "too_close_to_tell": 1}}, "all methods": {"on_each_member's_sign": {"agree": 3, "disagree": 0}, "on_each_pair's_order": {"agree": 2, "disagree": 0, "too_close_to_tell": 1}}, "HSE06-D3(BJ) against r²SCAN+rVV10": {"on_each_member's_sign": {"agree": 3, "disagree": 0}, "on_each_pair's_order": {"agree": 2, "disagree": 0, "too_close_to_tell": 1}, "mean_difference": 0.00667, "mean_absolute_difference_as_percent_of_the_mean_size": 0.7, "mean_absolute_difference_in_changes_between_members_as_percent_of_their_mean_size": 6.5}, "rev-vdW-DF2 against r²SCAN+rVV10": {"on_each_member's_sign": {"agree": 3, "disagree": 0}, "on_each_pair's_order": {"agree": 3, "disagree": 0}, "mean_difference": -0.26, "mean_absolute_difference_as_percent_of_the_mean_size": 14.1, "mean_absolute_difference_in_changes_between_members_as_percent_of_their_mean_size": 4.3}, "RPBE against r²SCAN+rVV10": {"on_each_member's_sign": {"agree": 3, "disagree": 0}, "on_each_pair's_order": {"agree": 3, "disagree": 0}, "mean_difference": -0.23, "mean_absolute_difference_as_percent_of_the_mean_size": 12.5, "mean_absolute_difference_in_changes_between_members_as_percent_of_their_mean_size": 0.0}}}, {"quantity": "the largest rise on the whole way from the reactants to the products, any desorption included, in eV", "methods_and_checks": ["Plane-wave PAW DFT on slabs in the DFT code, with no zero-point terms. A learned potential proposed the structures, r²SCAN+rVV10 converged them, and any other method is a single point on those. This sort of step missed our check against measurements. Against 6 measured barriers to the desorption of H₂ from Si, Ge and diamond, and of HCl and HBr from Ge, with zero-point terms added and the lowest of our mechanisms for each, r²SCAN+rVV10 was off by 0.33 eV on average (15% of their mean size), and too high in 4. On the same structures the error was 0.34 eV (15%) in HSE06-D3(BJ), 0.43 eV (19%) in rev-vdW-DF2, 0.49 eV (21%) in RPBE. Of 8 differences over 0.3 eV between those cases, r²SCAN+rVV10 had the right sign in 8, and was off by 0.63 eV (39%) on average. Most of the references rest on desorption peaks with an assumed prefactor, and are uncertain by about 15%. The largest misses, on diamond, are each for one mechanism. RPBE has no dispersion term, so can put a state that dispersion binds, as it does a large adsorbed molecule, far too high. The methods' agreement is therefore also counted without it."], "members": [{"member": "at the two atoms of one dimer (Ge–H and Ge–H)", "note": "Its own record lists a doubt.", "r²SCAN+rVV10": 1.97, "HSE06-D3(BJ)": 1.98, "rev-vdW-DF2": 1.7, "RPBE": 1.74}, {"member": "at the two atoms of one dimer (Ge–H and Si–H)", "note": "Its own record lists a doubt.", "r²SCAN+rVV10": 2.01, "HSE06-D3(BJ)": 2.0, "rev-vdW-DF2": 1.76, "RPBE": 1.78}, {"member": "at the two atoms of one dimer (Ge–H and Sn–H)", "note": "Its own record lists a doubt.", "r²SCAN+rVV10": 1.55, "HSE06-D3(BJ)": 1.57, "rev-vdW-DF2": 1.29, "RPBE": 1.32}], "agreement": {"margin": 0.03, "all methods but RPBE": {"on_each_member's_sign": {"agree": 3, "disagree": 0}, "on_each_pair's_order": {"agree": 2, "disagree": 0, "too_close_to_tell": 1}}, "all methods": {"on_each_member's_sign": {"agree": 3, "disagree": 0}, "on_each_pair's_order": {"agree": 2, "disagree": 0, "too_close_to_tell": 1}}, "HSE06-D3(BJ) against r²SCAN+rVV10": {"on_each_member's_sign": {"agree": 3, "disagree": 0}, "on_each_pair's_order": {"agree": 2, "disagree": 0, "too_close_to_tell": 1}, "mean_difference": 0.00667, "mean_absolute_difference_as_percent_of_the_mean_size": 0.7, "mean_absolute_difference_in_changes_between_members_as_percent_of_their_mean_size": 6.5}, "rev-vdW-DF2 against r²SCAN+rVV10": {"on_each_member's_sign": {"agree": 3, "disagree": 0}, "on_each_pair's_order": {"agree": 3, "disagree": 0}, "mean_difference": -0.26, "mean_absolute_difference_as_percent_of_the_mean_size": 14.1, "mean_absolute_difference_in_changes_between_members_as_percent_of_their_mean_size": 4.3}, "RPBE against r²SCAN+rVV10": {"on_each_member's_sign": {"agree": 3, "disagree": 0}, "on_each_pair's_order": {"agree": 3, "disagree": 0}, "mean_difference": -0.23, "mean_absolute_difference_as_percent_of_the_mean_size": 12.5, "mean_absolute_difference_in_changes_between_members_as_percent_of_their_mean_size": 0.0}}}, {"quantity": "the reaction energy, in eV", "methods_and_checks": ["Plane-wave PAW DFT on slabs in the DFT code, with no zero-point terms. A learned potential proposed the structures, r²SCAN+rVV10 converged them, and any other method is a single point on those. This sort of step missed our check against measurements. Against 6 measured barriers to the desorption of H₂ from Si, Ge and diamond, and of HCl and HBr from Ge, with zero-point terms added and the lowest of our mechanisms for each, r²SCAN+rVV10 was off by 0.33 eV on average (15% of their mean size), and too high in 4. On the same structures the error was 0.34 eV (15%) in HSE06-D3(BJ), 0.43 eV (19%) in rev-vdW-DF2, 0.49 eV (21%) in RPBE. Of 8 differences over 0.3 eV between those cases, r²SCAN+rVV10 had the right sign in 8, and was off by 0.63 eV (39%) on average. Most of the references rest on desorption peaks with an assumed prefactor, and are uncertain by about 15%. The largest misses, on diamond, are each for one mechanism. RPBE has no dispersion term, so can put a state that dispersion binds, as it does a large adsorbed molecule, far too high. The methods' agreement is therefore also counted without it."], "members": [{"member": "at the two atoms of one dimer (Ge–H and Ge–H)", "note": "Its own record lists a doubt.", "r²SCAN+rVV10": 1.23, "HSE06-D3(BJ)": 1.2, "rev-vdW-DF2": 0.82, "RPBE": 0.68}, {"member": "at the two atoms of one dimer (Ge–H and Si–H)", "note": "Its own record lists a doubt.", "r²SCAN+rVV10": 1.58, "HSE06-D3(BJ)": 1.53, "rev-vdW-DF2": 1.19, "RPBE": 1.06}, {"member": "at the two atoms of one dimer (Ge–H and Sn–H)", "note": "Its own record lists a doubt.", "r²SCAN+rVV10": 0.86, "HSE06-D3(BJ)": 0.84, "rev-vdW-DF2": 0.46, "RPBE": 0.32}], "agreement": {"margin": 0.03, "all methods but RPBE": {"on_each_member's_sign": {"agree": 3, "disagree": 0}, "on_each_pair's_order": {"agree": 3, "disagree": 0}}, "all methods": {"on_each_member's_sign": {"agree": 3, "disagree": 0}, "on_each_pair's_order": {"agree": 3, "disagree": 0}}, "HSE06-D3(BJ) against r²SCAN+rVV10": {"on_each_member's_sign": {"agree": 3, "disagree": 0}, "on_each_pair's_order": {"agree": 3, "disagree": 0}, "mean_difference": -0.0333, "mean_absolute_difference_as_percent_of_the_mean_size": 2.7, "mean_absolute_difference_in_changes_between_members_as_percent_of_their_mean_size": 4.2}, "rev-vdW-DF2 against r²SCAN+rVV10": {"on_each_member's_sign": {"agree": 3, "disagree": 0}, "on_each_pair's_order": {"agree": 3, "disagree": 0}, "mean_difference": -0.4, "mean_absolute_difference_as_percent_of_the_mean_size": 32.7, "mean_absolute_difference_in_changes_between_members_as_percent_of_their_mean_size": 2.8}, "RPBE against r²SCAN+rVV10": {"on_each_member's_sign": {"agree": 3, "disagree": 0}, "on_each_pair's_order": {"agree": 3, "disagree": 0}, "mean_difference": -0.537, "mean_absolute_difference_as_percent_of_the_mean_size": 43.9, "mean_absolute_difference_in_changes_between_members_as_percent_of_their_mean_size": 4.2}}}]}